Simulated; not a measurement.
{"material": "amorphous Si₅₂B₃₄Mg₁₄ oxide", "nominal_atomic_percent": {"B": 12.64, "Mg": 5.2, "O": 62.83, "Si": 19.33}, "how_its_cells_were_made": "The learned potential PET-MAD-S 1.6 cooled 6 melts of about 98 atoms (starting temperature 4000 to 4400 K) at 110 to 120 K/ps, with its pressure corrected to DFT's, to 45% of their starting temperature, and then to 300 K in a few ps. VASP, in r²SCAN+rVV10 without spin, then relaxed each glass's atoms and volume at 0 K. Springs kept the hot anions from pairing. So fast a quench leaves more disorder than a real glass has, and the composition may really crystallise or unmix.", "cell": "Number 6 of 6. One cell's values scatter about the glass's.", "atoms_in_the_cell": {"B": 12, "Mg": 5, "O": 61, "Si": 19}, "structure": {"method": "A learned potential's quench, last relaxed in r²SCAN+rVV10 by our DFT code.", "cubic_cell_side_angstrom": 10.669, "positions_angstrom": {"B": [[1.36, 0.37, 4.28], [9.58, 0.87, 1.79], [0.69, 5.03, 8.2], [10.05, 3.77, 4.02], [8.84, 8.02, 6.95], [5.2, 4.46, 7.71], [1.03, 1.55, 9.29], [9.64, 2.16, 10.33], [6.85, 1.24, 6.34], [2.17, 6.18, 4.99], [4.76, 0.27, 1.86], [5.23, 7.85, 6.74]], "Mg": [[9.72, 5.64, 6.51], [0.56, 9.05, 5.52], [1.7, 9.82, 1.78], [0.9, 2.47, 1.63], [0.82, 9.5, 9.33]], "O": [[6.47, 4.95, 7.55], [3.08, 8.01, 1.84], [4.32, 1.06, 2.95], [5.45, 7.74, 0.56], [0.09, 4.03, 2.77], [4.62, 3.67, 6.75], [1.32, 8.47, 0.19], [9.81, 10.29, 9.55], [1.83, 1.49, 3.68], [5.7, 0.57, 6.66], [5.07, 7.2, 3.13], [7.33, 0.39, 9.0], [5.38, 6.97, 5.69], [7.65, 8.8, 10.08], [8.46, 9.16, 7.57], [8.71, 0.53, 2.81], [9.88, 6.57, 2.9], [1.15, 6.05, 1.32], [3.1, 0.6, 6.84], [8.95, 2.45, 9.23], [6.44, 2.76, 9.75], [0.85, 0.51, 5.6], [0.78, 1.59, 7.98], [8.3, 6.76, 7.4], [0.39, 2.28, 10.27], [1.71, 5.98, 3.76], [4.01, 2.19, 10.2], [2.91, 5.28, 5.68], [0.63, 6.42, 7.76], [7.51, 6.84, 4.09], [10.02, 4.76, 4.87], [5.87, 7.57, 7.92], [3.14, 6.89, 7.99], [1.32, 9.79, 3.79], [7.56, 0.92, 5.21], [1.87, 7.37, 5.64], [4.46, 8.99, 6.66], [3.15, 6.37, 10.49], [1.87, 4.68, 8.85], [5.8, 4.89, 3.91], [5.7, 0.97, 0.99], [10.33, 4.33, 7.85], [2.08, 2.9, 6.22], [7.13, 6.28, 9.81], [0.21, 0.53, 1.69], [9.1, 1.86, 0.89], [7.31, 2.22, 7.2], [7.02, 2.6, 3.35], [2.71, 2.97, 1.84], [7.85, 4.88, 2.34], [4.53, 4.85, 8.84], [5.62, 3.64, 1.43], [4.34, 10.49, 8.95], [9.52, 2.51, 4.15], [3.8, 3.15, 4.3], [1.95, 0.59, 9.71], [9.73, 7.88, 5.98], [5.2, 9.67, 2.32], [1.34, 8.95, 7.54], [3.47, 10.62, 0.92], [7.86, 7.34, 1.5]], "Si": [[7.47, 1.98, 8.79], [3.16, 5.65, 9.07], [6.53, 3.99, 2.74], [5.45, 2.43, 0.33], [3.56, 0.64, 10.12], [4.73, 8.21, 1.94], [3.38, 3.73, 5.72], [8.18, 1.63, 3.89], [1.8, 7.44, 7.3], [7.0, 7.55, 0.16], [0.51, 5.64, 2.74], [5.93, 6.48, 4.26], [6.92, 6.37, 8.21], [2.14, 7.2, 0.75], [1.72, 1.41, 6.67], [8.37, 9.83, 9.08], [3.23, 2.21, 3.11], [4.44, 10.49, 7.31], [8.29, 6.4, 2.72]]}}, "density": {"method": "The volume that VASP's r²SCAN+rVV10 gave after the learned potential's quench.", "known_error": "It was 4% from the measured density (root mean square) in 45 oxide glasses and dense films.", "g_per_cm3": 2.41}, "thermal_conductivity": {"method": "Calculated by the harmonic theory of Allen and Feldman, in r²SCAN+rVV10 without spin, by our plane-wave PAW DFT code. That relaxed the cell's atoms again at its volume, to 0.003 eV/Å, and found its force constants by perturbation theory, at 500 eV and Γ. They were interpolated to 4×4×4 wavevectors, with the long-ranged forces of the Born charges. A mode's diffusivity sums its couplings to the others by the heat flux, and we gave that sum's delta function a Gaussian's standard deviation of 1.7 meV, which is four spacings of the lower half of the modes. The modes have Bose–Einstein statistics, and the structure is frozen at every temperature. Anharmonicity, the long free paths of sound waves, any electrons' heat and a film's interfaces are left out.", "known_error": "It usually reads low, and it failed its check on films. For about 55 bulk oxide glasses at room temperature, it gave a median 0.8 of the measured value, and 0.65 to 1.1 for eight in ten. About a quarter of those were measured as diffusivities, which we multiplied by our own heat capacities. For 19 oxide and nitride films the median was 0.8 too, but that range was 0.5 to 1.6, and it predicted the changes between one laboratory's films no better than assuming none. In–Zn and In–Ga–Zn oxides read 0.45 to 0.75, and no oxide of Hf or Zr could be checked. Other temperatures are nearly unchecked, and the cold values can be much lower still, as Si₃N₄'s was at 100 K.", "at_300_k_w_per_m_k": 0.84, "along_x_y_and_z_at_300_k_w_per_m_k": [0.765, 0.753, 1.0], "by_temperature_w_per_m_k": {"100 K": 0.421, "150 K": 0.582, "200 K": 0.696, "250 K": 0.778, "300 K": 0.84, "400 K": 0.926, "500 K": 0.981, "600 K": 1.02}}, "dielectric_response": {"method": "Perturbation theory in r²SCAN+rVV10 by our DFT code, on a shifted 2×2×2 mesh, with the ions' part from the harmonic modes at Γ. One soft mode can dominate that part in a cell.", "known_error": "These weren't themselves checked against measurements. In 356 oxide cells both constants were a median 2% above those of a method in VASP, whose static constant erred by about 25% against measured oxides. That one was 1.6 to 1.8 times too high for five of nine films with much La or Zr, and only 0.4 to 0.6 of the four highest measured constants, those of Nb₂O₅, SrTa₂O₆, LaLuO₃ and a bismuth borate.", "electronic_dielectric_constant": 2.34, "static_dielectric_constant": 4.83, "mean_born_charges_e": {"B": 2.2, "Mg": 2.0, "O": -1.61, "Si": 3.24}}, "run_times": ["r²SCAN+rVV10 relaxation, perturbation theory with a field and Allen–Feldman sums in our DFT code (97 atoms): 343 s on 16 vCPUs (AMD EPYC)."]}